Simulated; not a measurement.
{"formula": "CuGaZrSe3", "space_group": "Cmcm", "property": "elastic stiffness", "method": {"name": "r²SCAN, from the stresses under small strains with the atoms relaxed, at 0 K", "program": "dft", "known_error": "In our tests of r²SCAN on semiconductors and insulators without moments, the bulk modulus was typically 6% from the measured one (167 crystals), and the shear modulus 4%, mostly too high (57)."}, "notes": ["The remaining notes are on the crystal's structure and ground state.", "r²SCAN puts Cu's and Ag's filled d levels too high, so such a compound's gap is typically 0.6 to 1.1 eV too narrow, and can close."], "caution": "Some of these results are doubtful; see the notes after them.", "values": {"bulk_modulus_GPa": null, "shear_modulus_GPa": null, "young_modulus_GPa": null, "poisson_ratio": null, "elastically_stable": null, "elastic_constants_GPa": null, "density_g_per_cm3": 5.78}, "structure": {"cell": {"a": 3.827, "b": 13.729, "c": 10.093}, "sites": [["Cu", "4c", 0, 0.4672, 0.25], ["Ga", "4c", 0, 0.7546, 0.25], ["Zr", "4a", 0, 0, 0], ["Se", "4c", 0, 0.0774, 0.25], ["Se", "8f", 0, 0.3658, 0.0568]], "relaxed_in": "r²SCAN", "starting_structure": "a calculated one from the Alexandria database"}, "ground_state": {"method": "r²SCAN", "program": "dft", "energy_above_hull_meV_per_atom": 135, "magnetic_order": "none"}, "notes_on_the_results": {"notes": ["A strain of about 1% moves atoms by up to 0.34 Å, too far for the stresses to be taken as linear in it, so there are no reliable elastic constants. The crystal is very soft along that motion, or unstable. Atoms of the site Ga move furthest, one of them roughly along a, under the strain ε₃ = +1%, ε₆ = −1.5% (x along a and y in the plane of a and b).", "A linear fit to the stresses all the same gives, in GPa, C₁₁ = 103, C₁₂ = 23.4, C₁₃ = 13.0, C₂₂ = 52.6, C₂₃ = 15.5, C₃₃ = 119, C₄₄ = −1.0, C₅₅ = 30.6, C₆₆ = 9.0 (atoms relaxed under strains of about 1%, x along a and y in the plane of a and b). By those the crystal would be mechanically unstable, but such a fit can't show that it is. These numbers may be far off, and don't count as results."]}, "run_times": {"this_property": ["r²SCAN relaxation in a fixed cell for the elastic constants, 6 runs (12 atoms, 180 k-points): from 30 s (4 steps) to 85 s (7 steps) on 16 vCPUs (Intel Xeon), summing to 5.0 min."]}}